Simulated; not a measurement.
{"defect": "a vacancy of O", "passivant": "2 F", "place": "1.5 Å into the amorphous SiO₂ from interface 1, amorphous HfO₂ under amorphous SiO₂", "stack": "amorphous HfO₂ on amorphous SiO₂", "series": ["the passivants of one O vacancy (at O44, a vacancy of O) in a stack of amorphous HfO₂ on amorphous SiO₂, by the passivant", "2 F at the O vacancy of amorphous SiO₂ in a stack of amorphous HfO₂ on amorphous SiO₂, by its depth at interface 1, amorphous HfO₂ under amorphous SiO₂"], "model": "The clean cell has 225 atoms and is 11.0 × 11.0 Å in the plane. It repeats 12 Å of amorphous HfO₂ and 12 Å of amorphous SiO₂, with no vacuum. The periodic stack has 12 Å of amorphous HfO₂ and 12 Å of amorphous SiO₂, with two abrupt interfaces and no hydrogen. Both glasses were melted and quenched together, with walls to keep their cations from mixing, on the learned potential NEP89, and then annealed on the learned potential PET-MAD, while a restraint kept the layers from polarising along the normal. This one was chosen from 12 that r²SCAN relaxed, by their energies, gaps, built-in fields and odd coordinations. r²SCAN aged it by keeping whichever of 441 local disturbances lowered it, and relaxed its atoms and its period at a fixed area. It is one model of many possible local structures.", "method": "Plane-wave PAW DFT in our DFT code, with waves that fade out about a cutoff of 510 eV and end at 561, the one k-point (¼, ¼, ¼) and 0.01 eV of Gaussian smearing. The meta-GGA r²SCAN and the screened hybrid HSE06 each relaxed all the atoms, at a fixed lattice. The learned potential PET-MAD, which knows no charge, relaxed 40 starts of the bare defect and 56 with the passivant, and proposed their forms. Rough neutral single points, and then the relaxed states' orbitals, suggested which charges could be stable with the Fermi level between about -0.8 and 6.6 eV on HSE06's scale below. No charge past ±4 was tried, nor past ±2 in a cell that differs from the clean one only by an O atom or an added H. r²SCAN relaxed the likeliest forms, and any that were built by rule, with the charge +2, +1 or 0 when bare and +4, +3, +2, +1 or 0 with the passivant. In each charge that the bare defect or the passivated one held, it also relaxed any new form among the lowest two that another learned potential found from those forms and 32 or more distortions. For the bare and the passivated defect that search had two rounds, whose starts and forms are counted together, repeats included. The second had more and other distortions, and handed up to twice as many forms to r²SCAN. HSE06 relaxed the lowest of them, and further starts. Each charge's lowest state was then solved again with a free spin and a search for lower electronic states. A charge counts only if it stays at the defect, and its periodic images are removed by this study's own solution of Komsa and Pasquarello's model for layered dielectrics. The single points are only of the charges that HSE06 holds. So small a cell can't show a shallow level. A layer's band edges are calculated apart, in the same functional on a k-mesh, and lined up by the potential at its inner atoms. They are the bulk material's, and lack a thin layer's confinement, though a monolayer's are those of the lone sheet. A crystal's have r²SCAN's shift from spin–orbit coupling, which nothing else has, and a glass's lie in the tails of its bands. No energy has vibrations or temperature.", "known_errors": "Against 10 measured activation energies of H₂'s reaction with dangling bonds and of the H's loss, with zero-point terms, HSE06 was 0.35 eV off on average (16% of their size). That missed our marks, but beat predicting no change between like cases. The others' mean misses were: HISS 0.36 eV (17%), r²SCAN 0.39 eV (18%). At the Si and Ge of a channel, its barriers counted from H₂ in the gas were on average 0.33 eV too low (21%), and its energies to free an H atom 0.48 eV too high (18%). Some of the measured barriers count from H₂ dissolved in the oxide, which could move that first error by 0.1 eV (6%) either way. Those are all in Si, SiGe, SiC or SiO₂, and no other material's, passivant's or step's energy was checked. r²SCAN's anharmonic X–H stretches were on average 2.6% from 12 measured ones, some of them on free surfaces. That failed our check, as it did no better between like cases than predicting no change. Against 10 measured levels of dangling bonds at Si and SiC under SiO₂, HSE06 was 0.58 eV off on average (28% of the gap). That failed our check, as it did no better between like cases than predicting no change. On Si its +1/0 levels were on average 0.31 eV too low (28%), and its 0/−1 levels 0.13 eV too high (12%). On SiC those of a C adatom over a second-layer C, which may not be the measured centre, were 2.01 eV too high (62%). Against 46 measured levels of main-group defects in bulk crystals, placed in the middle of such stacks' channels, HSE06 gave a value for 43, and was 0.13 eV off on average (7% of the gap). That missed our marks, but beat predicting no change between like cases. Against 24 measured levels of transition metals placed likewise, HSE06 was 0.18 eV off on average (13% of the gap). That passed our check. Against 9 measured levels in insulators, which are less surely assigned, HSE06 gave a value for 7, and was 0.54 eV off on average (8% of the insulator's calculated gap), mostly too low. That missed our marks, but beat predicting no change between like cases. Against 36 measured valence offsets at insulators, HSE06 was 0.73 eV off on average (36% of their size), mostly too low. That missed our marks, but beat predicting no change between like cases. HSE06's isotropic hyperfine couplings were a median of 22% from 9 measured ones. That missed our marks, but beat predicting no change between like cases. This stack's HSE06 barrier for holes from amorphous HfO₂ into amorphous SiO₂, as a mean over its interfaces, is 0.37 eV (36%) under the median of 2 laboratories' measurements. A 4×4 k-mesh moved r²SCAN's formation energies of seven defects by up to 0.03 eV (about 1%) in a stack on Si that is 12 Å wide, and a Si vacancy's by 0.18 eV (about 5%) in one of 11 Å. The search for forms had one round unless the method says two, and it can miss a lower one, above all in a glass. After one round, a harder search put some charge over 0.1 eV lower in r²SCAN in 18 of 70 random defects, by 0.55 eV on average (19% of those formation energies) and up to 1.3. After two, a third round did so in 8 of 50 others, by 0.47 eV on average (23% of those formation energies) and up to 1.0. A state with fewer than two unpaired electrons had our DFT code's light search for lower electronic states, and its standard one lowered none of 180 such states. In 139 defects, VASP's r²SCAN levels on the same structures differed by 0.02 eV on average (0.8% of the first layer's HSE06 gap). In 73 cases drawn at random, a wider search from another seed found a passivated form over 0.1 eV lower in r²SCAN for 21, by up to 3.44 eV (74% of its binding energy). In 69 cases, VASP's r²SCAN binding energy on the same structures differed by 0.03 eV on average (0.5%).", "notes": ["The lone interstitial: In HSE06's charge −1 it brings the new bond Si140–F226. Charge +1 is lower in part of the gap, with holes in a new bond between two of the stack's anions beside the F.", "Bare: The defect may have further levels in its own layer's wider gap, since a charge whose orbital lies in the bands of amorphous HfO₂ can't be kept on it here.", "With the passivant: Other charges were tried only in r²SCAN, which gave none that HSE06 took up. This cell can't show a shallow level.", "With the passivant: The defect may have further levels in its own layer's wider gap, since a charge whose orbital lies in the bands of amorphous HfO₂ can't be kept on it here."], "conventions": "Edges, levels and orbitals count from each functional's own valence edge of amorphous HfO₂, where that layer comes nearest to the bare defect, though a lone interstitial inside that layer counts from the edge at its own place. A built-in field makes that edge vary with depth, which moves any energy that changes the charge. A binding energy is what it takes to remove the passivant, and a reaction energy is negative where passivation gives energy off. An energy at an edge or at mid-gap has the Fermi level there in amorphous HfO₂, and each defect in its lowest held charge. Atoms keep their numbers in the clean stack, added ones follow those, and z runs across the layers. Each near atom is at its periodic image nearest the defect, so a bond may cross the cell's edge. An IAO charge is an atom's charge in our DFT code's intrinsic atomic orbitals.", "band_edges_eV": {"HSE06": {"amorphous HfO₂": {"valence": 0.0, "conduction": 5.55}, "amorphous SiO₂": {"valence": -0.82, "conduction": 6.66}}, "HISS": {"amorphous HfO₂": {"valence": 0.0, "conduction": 6.36}, "amorphous SiO₂": {"valence": -0.92, "conduction": 7.62}}, "TASK": {"amorphous HfO₂": {"valence": 0.0, "conduction": 5.32}, "amorphous SiO₂": {"valence": -0.83, "conduction": 7.67}}, "r²SCAN": {"amorphous HfO₂": {"valence": 0.0, "conduction": 4.44}, "amorphous SiO₂": {"valence": -0.73, "conduction": 5.63}}}, "binding_energy_eV": {"against 2 free F atoms": {"with both in charge 0": {"HSE06": 11.0, "HISS": 11.39, "r²SCAN": 11.63}, "at the valence edge": {"HSE06": 4.15, "HISS": 3.35, "r²SCAN": 6.35}, "at mid-gap": {"HSE06": 9.7, "HISS": 9.71, "r²SCAN": 10.79}, "at the conduction edge": {"HSE06": 11.0, "HISS": 11.39, "r²SCAN": 11.63}}, "against 2 separate atoms of interstitial F, as found at one place 4.8 Å into the amorphous SiO₂": {"at the valence edge, with that as the fluoride ion": {"HSE06": 5.38, "r²SCAN": 5.44}, "at mid-gap, with that as the fluoride ion": {"HSE06": 5.38, "r²SCAN": 5.44}, "at the valence edge, with that in its lowest charge, which in HSE06 is +1": {"r²SCAN": 3.28}}}, "reaction_energy_at_mid-gap_eV": {"exchanging atoms with F₂ molecules": {"HSE06": -8.15, "HISS": -8.41, "r²SCAN": -9.08}, "from 2 HF, giving off H₂": {"HSE06": -2.34, "HISS": -2.33, "r²SCAN": -3.45}}, "effect on the gap of amorphous HfO₂": {"bare, it has a deep level in the gap; with the passivant, it is neutral across the gap": ["HSE06", "HISS", "r²SCAN"]}, "lowest_held_charges_as_the_Fermi_level_rises_through_that_gap": {"bare": {"HSE06": ["+2", "0"], "HISS": ["+2", "0"], "TASK": ["+2", "0"], "r²SCAN": ["+2", "0"]}, "passivated": {"HSE06": ["0"], "HISS": ["0"], "r²SCAN": ["0"]}}, "charge_transition_levels_eV": {"bare": {"+2/+1, which are never the lowest together in HSE06": {"HSE06": 3.89, "HISS": 4.47, "TASK": 3.33, "r²SCAN": 3.06}, "+2/0": {"HSE06": 3.43, "HISS": 4.02, "TASK": 2.91, "r²SCAN": 2.64}, "+1/0, which are never the lowest together in HSE06": {"HSE06": 2.96, "HISS": 3.58, "TASK": 2.49, "r²SCAN": 2.23}}, "passivated": "No deep level was found."}, "agreement_of_the_functionals": {"spread_of_the_binding_energy_at_mid-gap": "1.09 eV, or 11% of HSE06's binding energy", "all_give_the_reaction_with_the_elements_one_sign": true, "all_give_one_effect_on_the_gap": true}, "bare_at_mid-gap_in_HSE06": [{"charge": "+2", "net_spin_moment_mu_B": 0, "atoms": [{"atom": "Si154", "bonds_angstrom": {"O197": 1.585, "O206": 1.601, "O162": 1.624, "O72": 1.721}, "bond_angles_degrees": [97.1, 107.3, 108.4, 110.4, 113.9, 119.6], "iao_charge": 1.79, "iao_charge_in_the_clean_stack": 1.79}, {"atom": "Hf36", "bonds_angstrom": {"O210": 1.915, "O207": 1.956, "O114": 2.051, "O177": 2.087, "O162": 2.205}, "iao_charge": 1.59, "iao_charge_in_the_clean_stack": 1.56}, {"atom": "Hf10", "bonds_angstrom": {"O179": 1.976, "O91": 2.045, "O215": 2.046, "O177": 2.065, "O195": 2.21}, "iao_charge": 1.67, "iao_charge_in_the_clean_stack": 1.6}, {"atom": "O220", "bonds_angstrom": {"Hf17": 2.022, "Hf8": 2.068, "Hf25": 2.127}, "bond_angles_degrees": [104.6, 111.9, 123.7], "iao_charge": -0.77, "iao_charge_in_the_clean_stack": -0.79}, {"atom": "Hf40", "bonds_angstrom": {"O50": 1.941, "O46": 1.973, "O222": 2.054, "O198": 2.137, "O114": 2.204}, "iao_charge": 1.68, "iao_charge_in_the_clean_stack": 1.68}, {"atom": "O207", "bonds_angstrom": {"Si136": 1.624, "Hf36": 1.956}, "bond_angles_degrees": [153.9], "iao_charge": -0.84, "iao_charge_in_the_clean_stack": -0.89}], "distances_across_the_defect_angstrom": {"Si154–Hf36": 3.47}, "new_bonds_angstrom": {"O72–Si154": 1.72}, "broken_bonds_angstrom": {"Hf10–O220": 3.0, "Hf40–O207": 3.4}, "largest_move_of_a_host_atom_angstrom": {"within 5 Å": 1.36, "beyond": 0.6}, "included_correction_for_periodic_images_eV": 0.26}], "passivated_in_HSE06": [{"charge": "0", "net_spin_moment_mu_B": 0, "atoms": [{"atom": "F226", "bonds_angstrom": {"Hf36": 2.094, "Hf1": 2.239}, "bond_angles_degrees": [104.0], "iao_charge": -0.51}, {"atom": "F227", "bonds_angstrom": {"Si154": 1.635, "Hf36": 2.297}, "bond_angles_degrees": [96.2], "iao_charge": -0.48}, {"atom": "Si154", "bonds_angstrom": {"O206": 1.564, "O197": 1.574, "O162": 1.607, "F227": 1.635}, "bond_angles_degrees": [98.9, 101.5, 111.7, 112.2, 115.2, 115.5], "iao_charge": 1.85, "iao_charge_in_the_clean_stack": 1.79}, {"atom": "Hf36", "bonds_angstrom": {"O177": 1.996, "O210": 2.005, "F226": 2.094, "O207": 2.135, "O114": 2.146, "O162": 2.241, "F227": 2.297}, "iao_charge": 1.63, "iao_charge_in_the_clean_stack": 1.56}, {"atom": "Hf1", "bonds_angstrom": {"O224": 1.98, "O210": 2.033, "O47": 2.082, "O215": 2.1, "F226": 2.239, "O43": 2.257}, "iao_charge": 1.66, "iao_charge_in_the_clean_stack": 1.58}, {"atom": "O79", "bonds_angstrom": {"Hf35": 1.972, "Hf3": 2.062, "Hf6": 2.123}, "bond_angles_degrees": [107.2, 108.7, 124.8], "iao_charge": -0.71, "iao_charge_in_the_clean_stack": -0.74}], "distances_across_the_defect_angstrom": {"Si154–Hf36": 2.96}, "new_bonds_angstrom": {"Hf1–F226": 2.24, "Hf3–O210": 2.12, "Hf6–O79": 2.12, "Hf36–F226": 2.09, "Hf36–F227": 2.3, "Si154–F227": 1.63}, "broken_bonds_angstrom": {"Hf1–O79": 2.99}, "largest_move_of_a_host_atom_angstrom": {"within 5 Å": 1.35, "beyond": 0.4}, "included_correction_for_periodic_images_eV": -0.01, "near_atoms_angstrom": {"F227": [0.44, 0.26, 0.68], "F226": [-0.83, -0.7, -1.27], "Hf36": [0.34, 1.01, -1.49], "Si154": [2.02, -0.16, 0.65], "O162": [2.37, 0.29, -0.85], "O206": [1.94, -1.7, 0.88], "O207": [2.62, -0.22], "O88": [-1.38, 2.59, 1.13], "O210": [0.54, -0.13, -3.12], "Si136": [0.2, 3.02, 1.19], "O177": [-1.08, 2.14, -2.32], "O179": [-3.16, 0.98, -0.71], "O197": [2.85, 0.65, 1.72], "O173": [0.72, 2.36, 2.57], "O110": [0.3, -0.04, 3.64], "Hf1": [-0.83, -1.62, -3.32], "O114": [1.48, 2.18, -2.89], "Si126": [-3.99, -0.29, -0.1], "O161": [-3.71, -1.58, -1.01], "Hf10": [-3.0, 1.42, -2.57], "O215": [-2.5, -0.37, -3.49], "O47": [-1.94, -3.18, -2.5], "O43": [0.42, -3.49, -3.51], "Hf3": [1.87, 0.66, -4.58], "O79": [1.83, -1.4, -4.68], "O224": [-0.87, -1.82, -5.28], "Hf6": [3.83, -2.08, -4.46], "Hf35": [0.96, -2.44, -6.11]}}], "higher_forms_with_the_passivant": {"charge 0": {"HSE06": [{"eV_higher": 0.15, "net_spin_moment_mu_B": 0, "new_bonds_angstrom": {"Hf3–O210": 2.26, "Hf10–F226": 2.28, "Hf36–F226": 2.02, "Hf36–F227": 2.28, "Si154–F227": 1.64}, "broken_bonds_angstrom": {"Hf10–O220": 3.22, "Hf35–O43": 2.97}}], "r²SCAN": [{"eV_higher": 0.15, "net_spin_moment_mu_B": 0, "new_bonds_angstrom": {"Hf3–O210": 2.27, "Hf10–F226": 2.27, "Hf36–F226": 2.02, "Hf36–F227": 2.28, "Si154–F227": 1.65}, "broken_bonds_angstrom": {"Hf10–O220": 3.2, "Hf35–O43": 2.99}}, {"eV_higher": 0.23, "net_spin_moment_mu_B": 0, "new_bonds_angstrom": {"Hf10–F226": 2.18, "Hf36–F226": 2.03, "Hf36–F227": 2.27, "Si154–F227": 1.64}, "broken_bonds_angstrom": {"Hf10–O220": 3.26}}, {"eV_higher": 0.47, "net_spin_moment_mu_B": 0, "new_bonds_angstrom": {"Hf24–F226": 2.25, "Hf36–F227": 2.12, "Si154–F226": 1.73, "Si154–F227": 1.8}}, {"eV_higher": 0.69, "net_spin_moment_mu_B": 0, "new_bonds_angstrom": {"Hf10–F226": 2.09, "Hf36–F226": 2.15, "Hf36–F227": 1.94, "O72–Si154": 1.71}, "broken_bonds_angstrom": {"Hf10–O220": 3.24}}]}}, "charges_tried_and_not_held_with_the_passivant": {"r²SCAN": {"+4": "a hole lay in the stack's own filled states, wholly or in part", "+3": "a hole lay in the stack's own filled states, wholly or in part", "+2": "the charge or a change of bonds went elsewhere in the stack", "+1": "a hole lay in the stack's own filled states, wholly or in part"}}, "run_times": ["r²SCAN relaxation in our DFT code, 44 runs (224 to 226 atoms): 109 to 1,109 s each on 16 vCPUs (AMD EPYC, AMD EPYC 9755, Intel Xeon, Intel Xeon 6975P-C).", "search of the defect's forms with the learned potential PET-MAD, 6 runs (224 to 226 atoms): 207 to 347 s each on 16 vCPUs (AMD EPYC, Intel Xeon).", "r²SCAN single point with a search for lower states in our DFT code, 8 runs (224 to 226 atoms): 203 to 1,447 s each on 16 vCPUs (AMD EPYC, Intel Xeon).", "r²SCAN rough single points on the proposed forms in our DFT code, 11 runs (224 to 226 atoms): 95 to 337 s each on 16 vCPUs (AMD EPYC, AMD EPYC 9755, Intel Xeon, Intel Xeon 6975P-C).", "relaxations with a learned potential, and not DFT, 14 runs (224 to 226 atoms): 7 to 20 s each on one shared H100.", "HSE06 relaxation in our DFT code, 7 runs (224 to 226 atoms): 378 to 1,283 s each on 16 vCPUs (AMD EPYC, Intel Xeon 6975P-C, Intel Xeon Platinum 8488C).", "HSE06 single point with a search for lower states in our DFT code, 3 runs (225 to 226 atoms): 48 to 57 s each on one H200.", "HSE06 relaxation in our DFT code (224 atoms): 751 s on 32 vCPUs (AMD EPYC).", "HSE06 single point with a search for lower states in our DFT code, 3 runs (224 atoms): 1,577 to 2,616 s each on 32 vCPUs (AMD EPYC 9755, Intel Xeon).", "HISS single point with a search for lower states in our DFT code, 3 runs (224 atoms): 911 to 1,464 s each on 32 vCPUs (AMD EPYC).", "HISS single point with a search for lower states in our DFT code (225 atoms): 75 s on one H200.", "TASK single point with a search for lower states in our DFT code, 4 runs (224 to 225 atoms): 191 to 451 s each on 16 vCPUs (AMD EPYC, Intel Xeon).", "r²SCAN relaxation in our DFT code, 18 runs (225 to 226 atoms): 13 to 33 s each on one H100.", "r²SCAN single point with a search for lower states in our DFT code (226 atoms): 15 s on one H100.", "HSE06 relaxation in our DFT code, 2 runs (226 atoms): 21 to 22 s each on one H100.", "HSE06 single point with a search for lower states in our DFT code, 2 runs (226 atoms): 49 to 73 s each on one H100.", "HISS single point with a search for lower states in our DFT code (226 atoms): 66 s on one H100.", "HSE06 relaxation in our DFT code (226 atoms): 88 s on one H200."]}